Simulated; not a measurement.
{"formula": "ScAl7N8", "space_group": "Cm", "property": "a dopant's or impurity's charge states, levels and formation energy", "of": {"defect": "Y on Sc's site"}, "series": ["Guests on Sc's site in ScAl7N8 (Cm)", "Y on Sc's site in different crystals"], "results": {"r²SCAN": {"method": {"name": "r²SCAN supercell at one k-point, searched from several starting structures in PBEsol, corrected for its size, and set against HSE06's band edges, with the energies of the states that are stable or nearly so from a larger supercell of 128 atoms", "program": "VASP 6.6.1 for the supercells and the alignment of the band edges, and our DFT code for the host's permittivities, gap in HSE06 and competing phases, with our own scripts for the search, the relaxations and the size correction", "known_error": "As it's run here, against 16 measured levels of s and p elements on a site (12 in Si or Ge), this method was 0.09 eV off on average, or 7% of the gap (34% at worst), where guessing mid-gap is 31% off. That passed our mark. It gave no value for 2 more. The tests of the method as it's run here weren't blind: the calculation, and our rules for which values count, were refined after results on those cases had been seen, though nothing was fitted to them. Localised holes have come out as much as 0.8 eV too deep, which for Zn in Ga₂O₃ was 108% of the measured depth. Formation energies were checked only for 8 interstitial 3d metals in Si, and were 0.43 eV (16%) from measured ones on average, and mostly too low.", "formation_energies": "They are VASP's, all raised by 0.08 eV, which is our DFT code's difference from it on single points at a charge of 0, each with its own elements. That is because VASP's PAW files here are lighter."}, "values": {"host_band_gap_in_HSE06_eV": 5.35, "stable_charges": [1, 0], "transition_levels": [{"charges": "+1/0", "rests_on": "the carrier's orbital in the distorted cell without it, which avoids self-interaction", "above_valence_band_eV": 0.81, "below_conduction_band_eV": 4.54, "kind": "hole localised at the defect"}], "formation_energy_with_fermi_level_at_valence_band_top_eV": {"+1": 0.26, "0": 1.06, "-1": 6.63, "-2": 12.46}, "formation_energy_with_fermi_level_in_mid_gap_eV": 1.06, "growth_for_these_energies": {"favours_the_defect": "most", "chemical_potentials_from_elements_at_0_K_eV": {"Y": -2.89, "Sc": -3.33}, "in_equilibrium_with": ["the phases into which the crystal would decompose, in its place", "solid YN from the Materials Project", "solid ScN from the Materials Project"]}, "unpaired_electrons": {"+1": 1, "0": 0}, "capture_of_a_carrier": {"charge_before": 1, "captures": "electron", "zero_phonon_line_eV": 4.54, "relaxation_energy_eV": 0.66, "mean_phonon_energy_meV": 71, "huang_rhys_factor": 9.3, "classical_barrier_to_nonradiative_capture_eV": 5.67, "emission_peak_if_radiative_eV": 3.88, "emission_width_at_300_K_eV": 0.55}}, "bader_charges": {"method": "Bader's partition of r²SCAN's density in our DFT code, on VASP's structures and spins, in units of e. They are usually much smaller than formal charges.", "by_the_cell's_charge": {"0": {"guest": 1.95, "atom_that_it_replaces": 1.87, "nearest_neighbours": [{"element": "N", "count": 4, "mean_charge": -2.36, "in_the_perfect_crystal": -2.34}]}}}, "second_code": {"method": "Our DFT code repeated the stable states in r²SCAN as single points on VASP's structures and spins, with its own PAW files and its own energies of the elements. It then searched each for a lower electronic state, with the spin free and the atoms held. The structures, the band edges, any change in a larger supercell and any hydrogen-like estimate are taken from the first calculation, so those aren't checked. For a localised carrier only the closed shell at its structure was repeated, since its energy is taken from that.", "levels_above_valence_band": {"(+1/0)": {"VASP_eV": 0.81, "dft_eV": 0.79, "difference_as_percent_of_the_gap": -0.2}}, "formation_energy_from_the_elements_in_mid_gap": {"VASP_eV": 1.43, "dft_eV": 1.5, "difference_as_percent": 5.5}, "search_by_charge": {"0": "It found no state more than 0.05 eV lower."}}}, "HSE06": {"method": {"name": "HSE06 supercell at one k-point, with the atoms relaxed from where r²SCAN left them after a search in PBEsol, and corrected for its size, with r²SCAN's changes of energy in a larger supercell of 128 atoms", "program": "Our DFT code, after the semilocal runs in VASP 6.6.1, with our own scripts for the search, the relaxations and the size correction", "known_error": "As it's run here, against 18 measured levels of s and p elements on a site (13 in Si or Ge), this method was 0.08 eV off on average, or 9% of the gap (36% at worst), and mostly too high, where guessing mid-gap is 32% off. That passed our mark. The tests of the method as it's run here weren't blind: the calculation, and our rules for which values count, were refined after results on those cases had been seen, though nothing was fitted to them. It usually binds a localised hole less deeply than the study in r²SCAN does."}, "values": {"host_band_gap_eV": 5.35, "stable_charges": [1, 0], "transition_levels": [{"charges": "+1/0", "above_valence_band_eV": 0.49, "below_conduction_band_eV": 4.85}], "capture_of_a_carrier": {"charge_before": 1, "captures": "electron", "zero_phonon_line_eV": 4.85, "relaxation_energy_eV": 0.77, "mean_phonon_energy_meV": 71, "huang_rhys_factor": 10.8, "classical_barrier_to_nonradiative_capture_eV": 5.43, "emission_peak_if_radiative_eV": 4.08, "emission_width_at_300_K_eV": 0.59}}}, "DD-RSH-CAM": {"method": {"name": "DD-RSH-CAM supercell at one k-point, with the atoms relaxed from where r²SCAN left them after a search in PBEsol, and corrected for its size, with r²SCAN's changes of energy in a larger supercell of 128 atoms", "program": "Our DFT code, after the semilocal runs in VASP 6.6.1, with our own scripts for the search, the relaxations and the size correction", "known_error": "As it's run here, against 16 measured levels of s and p elements on a site (13 in Si or Ge), this method was 0.10 eV off on average, or 10% of the gap (42% at worst), and mostly too high, where guessing mid-gap is 31% off. That passed our mark. It gave no value for 2 more. The tests of the method as it's run here weren't blind: the calculation, and our rules for which values count, were refined after results on those cases had been seen, though nothing was fitted to them. Localised holes have come out over 1 eV too deep, which for Li in MgO is over 150% of the measured depth."}, "values": {"host_band_gap_eV": 6.0, "stable_charges": [2, 1, 0], "transition_levels": [{"charges": "+2/+1", "above_valence_band_eV": 0.33, "below_conduction_band_eV": 5.68}, {"charges": "+1/0", "above_valence_band_eV": 1.05, "below_conduction_band_eV": 4.95}], "capture_of_a_carrier": {"charge_before": 1, "captures": "electron", "zero_phonon_line_eV": 4.95, "relaxation_energy_eV": 0.86, "mean_phonon_energy_meV": 71, "huang_rhys_factor": 12.1, "classical_barrier_to_nonradiative_capture_eV": 4.87, "emission_peak_if_radiative_eV": 4.09, "emission_width_at_300_K_eV": 0.62}}}}, "agreement": "The functionals r²SCAN, HSE06 and DD-RSH-CAM agree that this defect can turn positive (a donor level), but not on its charges: in r²SCAN and HSE06 it is stable at a charge of +1 and 0; in DD-RSH-CAM at +2, +1 and 0. A level counts here however deep it is, and needn't dope the crystal. The one level that can be compared is (+1/0): r²SCAN, HSE06 and DD-RSH-CAM put it 15%, 9% and 18% of the way up their gaps, and differ by 9% of the gap. These results aren't independent: the hybrids start from r²SCAN's structures and spins, or from each other's, and try no other charge, and r²SCAN takes HSE06's band edges.", "formation_energy_from_the_elements_in_mid_gap": {"about": "The guest comes from its element at 0 K, and any atom that it replaces returns to its own, so no compound limits their chemical potentials. The Fermi level is in the middle of HSE06's gap, and each method has its own lowest charge there. The elements have r²SCAN's structures and magnetic orders in each method, but for weak moments and moves worth under 0.05 eV, and any change that r²SCAN found in a larger supercell is added in each. Unless it's noted otherwise, the r²SCAN and rev-vdW-DF2 values are VASP's, shifted by our DFT code's difference from it on single points in r²SCAN. The HSE06 value comes from the same code and supercells as its levels, with no dispersion forces. The rev-vdW-DF2 value comes from single points in VASP on r²SCAN's structures and spins, at each charge within 0.5 eV of the lowest in r²SCAN. HSE06's and rev-vdW-DF2's formation energies haven't been checked against measurements. HSE06's value rests on elemental Sc and Y, and a hybrid is poorly suited to a metal with partly filled d bands.", "r²SCAN": {"program": "VASP, shifted towards our DFT code", "charge": 0, "energy_eV": 1.5}, "HSE06": {"program": "our DFT code", "charge": 0, "energy_eV": 1.53, "by_charge_with_fermi_level_at_valence_band_top_eV": {"+1": 1.04, "0": 1.53}}, "rev-vdW-DF2": {"program": "VASP, shifted towards our DFT code", "charge": 0, "energy_eV": 1.47}, "agreement": {"on_the_sign": "they agree", "spread_eV": 0.06, "spread_as_percent_of_the_mean_size": 4}}, "explaining_quantities": {"about": "These are for the first supercell, and the charges that came out stable, except those whose energy is only an estimate. Each functional relaxes from the last one's structure, and stops once it's predicted to gain under 8 meV more (16 in r²SCAN, after its first step), so distances may be a few hundredths of an Å off its own minimum, or still the last one's. One k-point can split bonds that should be equal, by as much as 6% for a soft centre in a narrow gap, and so a splitting of that size doesn't show a real distortion. A guest's move off its site may be false too. Orbitals are Kohn–Sham ones at the supercell's one k-point, which misses the band edges, and count from that functional's own valence-band top with no correction for the cell's charge, so they aren't transition levels. The nearest atoms needn't all be bonded.", "host_band_edges_on_r²SCAN's_structure_with_the_mean_potentials_aligned": {"r²SCAN": {"valence_band_top_eV": 0.0, "conduction_band_bottom_eV": 4.67}, "HSE06": {"valence_band_top_eV": -0.62, "conduction_band_bottom_eV": 4.72}}, "host_static_permittivity_in_r²SCAN_principal_values": [8.4, 8.5, 10.1], "r²SCAN": {"moments_and_shares": "within VASP's atomic spheres", "nearest_atoms_of_the_replaced_atom_Å": {"N": [2.03, 2.03, 2.04, 2.07]}, "by_charge": {"+1": {"nearest_atoms_Å": {"N": [2.13, 2.13, 2.18, 2.2]}, "guest_off_its_site_Å": 0.13, "largest_move_of_a_host_atom_Å": 0.28, "percent_of_the_trapped_carrier_on_the_guest": 23}, "0": {"no_atom_moved_in_this_functional": true, "nearest_atoms_Å": {"N": [2.14, 2.14, 2.15, 2.2]}, "guest_off_its_site_Å": 0.01, "largest_move_of_a_host_atom_Å": 0.12, "the_cell's_moment_μB": 0, "highest_filled_orbital": {"eV": 0.2, "percent_on_the_guest": 19}, "lowest_empty_orbital": {"eV": 5.28, "percent_on_the_guest": 10}}}}, "HSE06": {"moments_and_shares": "Hirshfeld's and Voronoi's, in our DFT code", "nearest_atoms_of_the_replaced_atom_Å": {"N": [2.02, 2.02, 2.03, 2.07]}, "by_charge": {"+1": {"nearest_atoms_Å": {"N": [2.13, 2.13, 2.19, 2.19]}, "guest_off_its_site_Å": 0.14, "largest_move_of_a_host_atom_Å": 0.3, "the_cell's_moment_μB": 1, "moment_on_the_guest_μB": 0.08, "highest_filled_orbital": {"eV": -0.06, "percent_on_the_guest": 2}, "lowest_empty_orbital": {"eV": 1.45, "percent_on_the_guest": 9}}, "0": {"no_atom_moved_in_this_functional": true, "nearest_atoms_Å": {"N": [2.14, 2.14, 2.14, 2.19]}, "guest_off_its_site_Å": 0.01, "largest_move_of_a_host_atom_Å": 0.12, "the_cell's_moment_μB": 0, "highest_filled_orbital": {"eV": 0.12, "percent_on_the_guest": 6}, "lowest_empty_orbital": {"eV": 6.09, "percent_on_the_guest": 6}}}}, "DD-RSH-CAM": {"moments_and_shares": "Hirshfeld's and Voronoi's, in our DFT code", "nearest_atoms_of_the_replaced_atom_Å": {"N": [2.02, 2.02, 2.03, 2.07]}, "by_charge": {"+2": {"nearest_atoms_Å": {"N": [2.1, 2.19, 2.19, 2.19]}, "guest_off_its_site_Å": 0.15, "largest_move_of_a_host_atom_Å": 0.25, "the_cell's_moment_μB": 0, "highest_filled_orbital": {"eV": -0.14, "percent_on_the_guest": 0}, "lowest_empty_orbital": {"eV": 2.34, "percent_on_the_guest": 11}}, "+1": {"nearest_atoms_Å": {"N": [2.13, 2.13, 2.19, 2.19]}, "guest_off_its_site_Å": 0.14, "largest_move_of_a_host_atom_Å": 0.3, "the_cell's_moment_μB": 1, "moment_on_the_guest_μB": 0.09, "highest_filled_orbital": {"eV": -0.09, "percent_on_the_guest": 1}, "lowest_empty_orbital": {"eV": 2.65, "percent_on_the_guest": 10}}, "0": {"no_atom_moved_in_this_functional": true, "nearest_atoms_Å": {"N": [2.14, 2.14, 2.14, 2.19]}, "guest_off_its_site_Å": 0.01, "largest_move_of_a_host_atom_Å": 0.12, "the_cell's_moment_μB": 0, "highest_filled_orbital": {"eV": 0.08, "percent_on_the_guest": 6}, "lowest_empty_orbital": {"eV": 6.9, "percent_on_the_guest": 3}}}}}, "structure": {"host": {"relaxed_in": "r²SCAN", "relaxed_by": "our DFT code", "cell": {"a": 10.037, "b": 6.322, "c": 7.426, "beta": 132.42}, "sites": [["Sc", "2a", 0, 0, 0], ["Al", "2a", 0.0914, 0, 0.6677], ["Al", "2a", 0.5068, 0, 0.0055], ["Al", "2a", 0.5827, 0, 0.6645], ["Al", "4b", 0.2545, 0.253, 0.5017], ["Al", "4b", 0.3413, 0.2476, 0.1728], ["N", "2a", 0.2063, 0, 1.0004], ["N", "2a", 0.2828, 0, 0.6684], ["N", "2a", 0.7005, 0, 0.0034], ["N", "2a", 0.7621, 0, 0.6476], ["N", "4b", 0.0329, 0.2643, 0.1804], ["N", "4b", 0.4455, 0.2523, 0.5034]], "starting_structure": "an ordered model of a disordered alloy, made by putting other elements into a structure from the Materials Project or the Crystallography Open Database and relaxing it with the learned potential PET-OMat"}, "defect_in_r²SCAN": {"supercell_vectors_Å": [[-5.012, 6.322, 5.48], [5.012, 6.322, -5.48], [-5.026, 6.322, -5.484]], "the_16_nearest_atoms_from_the_guest_by_charge_Å": {"+1": [["N", -0.53, 1.72, 1.14], ["N", -0.53, -1.72, 1.14], ["N", -0.65, 0.0, -2.08], ["N", 2.2, 0.0, 0.11], ["N", -2.91, 0.0, 0.12], ["Al", -2.41, -1.62, 1.08], ["Al", -2.41, 1.62, 1.08], ["Al", -2.58, 0.0, -1.77], ["Al", 0.13, -1.64, -2.68], ["Al", 0.13, 1.64, -2.68], ["Al", 0.11, -3.18, 0.16], ["Al", 0.11, 3.18, 0.16], ["Al", 2.7, 0.0, -1.71], ["Al", 2.64, 1.56, 1.07], ["Al", 2.64, -1.56, 1.07], ["Al", 0.11, 1.61, 2.88]], "0": [["N", -0.61, 1.76, 1.05], ["N", -0.61, -1.76, 1.05], ["N", -0.67, 0.0, -2.04], ["N", 2.2, 0.0, 0.01], ["N", -2.99, 0.0, 0.03], ["Al", -2.47, -1.62, 0.97], ["Al", -2.48, 1.62, 0.97], ["Al", -2.53, 0.0, -1.86], ["Al", 0.03, -1.57, -2.75], ["Al", 0.03, 1.57, -2.75], ["Al", 0.04, 3.18, 0.05], ["Al", 0.04, -3.19, 0.05], ["Al", 2.6, 1.57, 0.97], ["Al", 2.6, -1.57, 0.97], ["Al", 2.63, 0.0, -1.82], ["Al", 0.04, 1.62, 2.78]]}}}, "notes": {"on all the methods": ["Charges from +2 to −2 were calculated, in a supercell of 64 atoms whose images lie 9.8 Å apart. There, at one mean-value k-point, away from Γ, VASP relaxed 39 defect structures with PBEsol, and then, with r²SCAN, the best at each charge that the defect held. A relaxation stops, often at its first step in the second functional, once it is predicted to gain under 4 meV more in the first or 8 meV in the second (16 after its first step), and that gain is counted. One that runs out of steps may have up to 50 meV left. The size correction (after Kumagai and Oba) uses a static permittivity of 8.4 to 10.1 by axis. Of the structures in PBEsol, 16 began from random distortions, at charges of 0 and −1. Where PBEsol left other forms near the best there, the lowest few were relaxed in r²SCAN too. That stage found no clearly lower state that is counted.", "An electron that might trap itself beside it wasn't sought.", "Only the nearest neighbours are listed, so longer bonds may be left out.", "Every value leaves out spin–orbit coupling, which in r²SCAN hardly changes the host's gap.", "The host was relaxed with its symmetry kept. On a coarser k-mesh that both codes took, VASP's gap with the supercell's PAW files differs from our DFT code's in HSE06 by −0.011 eV (−0.2%), and in DD-RSH-CAM by −0.051 eV (−0.8%). The conduction-band bottom is set by our DFT code's gap, so depths below it from VASP's cells would change by as much against VASP's own.", "DD-RSH-CAM's share of exact exchange comes from the electronic permittivity in r²SCAN, and wasn't made self-consistent. Fitted to the screening in the random-phase approximation on r²SCAN's bands, its inverse range is 1.42 Å⁻¹.", "The search can still miss a lower structure. In 91 settled defects of a random sample, twelve further random starting structures at each charge that they held lowered the least energy at some Fermi level by over 0.1 eV in 11, in r²SCAN's first supercell. The median of those falls was 0.4 eV (17% of the gap), and the largest 1.9 eV. Counting unstable charges too, 27 of 424 states fell by over 0.1 eV. This record's values include no such further random structures.", "To scale any error here, 0.1 eV is 1.9% of this crystal's gap in HSE06. The tests and other runs of ours that the methods' notes cite mostly used earlier builds of the programs."], "on r²SCAN": ["Aligned by the mean electrostatic potential, HSE06's valence-band top lies 0.62 eV below r²SCAN's, and its conduction-band bottom 0.05 eV above r²SCAN's, whose gap is 4.67 eV with the supercell's settings. Unless it is said below, a deep level stays put while those edges move, so its depth changes by that edge's shift.", "With r²SCAN, VASP also relaxed the states that are stable or nearly so in a larger supercell, of 128 atoms whose images lie 11.9 Å apart, and corrected them likewise. That changed their energies by 0.00 eV at +1 with the hole trapped, +0.01 eV at 0 and +0.09 eV at −1. The results include those changes, while the structures and the relaxation that follows a capture are the first cell's. Any other charge takes the change of the nearest one that was repeated without a trapped carrier. Counting from the valence-band top, the first cell alone gave (+1/0) at 0.79 eV.", "At the level (+1/0) the hole is localised on and around one N (one with 3 Al and 1 Y neighbours). Its energy is taken from the orbital that it empties, in the distorted cell with that orbital filled, since r²SCAN would spread it out, and moves with the valence-band top from r²SCAN to HSE06. No negative state was found to be stable in the gap (though the crossing (0/−1) lies only 0.23 eV inside the conduction band).", "At a charge of 0, it has 4 N at 2.14 to 2.20 Å, where Sc had 4 N at 2.02 to 2.07 Å. At a charge of +1 the defect has the localised hole. 47% of its orbital is on one N, with 23% on one Y and 14% in all on two more N nearby. The first N's 3 bonds to Al, of 1.86 Å, lengthen by between 0.05 and 0.09 Å, and its bond to Y, of 2.15 Å, lengthens by 0.04 Å.", "These energies put the crystal 84 meV per atom above its competing phases of other formulas, so it is taken as level with them, which narrows the chemical potentials' range or fixes them.", "At a charge of +1 the defect can capture an electron from the conduction-band bottom, which frees 4.54 eV. The atoms then move, by 1.6 amu^½ Å in mass-weighted distance, and give 0.66 eV to phonons, so the emission peaks at 3.88 eV. Of that relaxation, 0.21 eV is the correction for the cell's size, mostly for the ions' polarisation beyond it. The motion and its forces are only those within the cell. By the forces that set off that motion, the phonons' mean energy is 71 meV, and so the Huang–Rhys factor is 9.3. That makes the band 0.51 eV wide at half its height in the cold, and 0.55 eV at 300 K. The two states' parabolas cross 5.7 eV up, which is the classical barrier to capture without light. Any error in HSE06's gap passes into these energies. Stiff modes rule the phonons' mean energy, so the Huang–Rhys factor is a lower bound. In our tests of an earlier version of this method in GaN, emission peaks were 0.15 to 0.9 eV too low, or 4 to 26% of its gap.", "By this method a hole also traps itself in the perfect crystal, by 0.40 eV, so no more than the rest of its depth binds it to the defect.", "N₂ is taken as no richer than at 1000 K and 1 bar, and all else is at 0 K. No growth is in equilibrium with so unstable a crystal. ", "Where Y has a partly filled d shell, its levels are less sure, since r²SCAN misplaces such a shell. HSE06 often makes so wide a gap too narrow, by a few tenths of an eV or, in the widest, by over 2 eV, so levels may lie further from one edge or both than is given, and one just inside the true gap may be missed. The edges' error also passes into the formation energies of charged states, and of those with a shallow or localised carrier.", "The chemical potentials rest on energies at 0 K in r²SCAN, by our DFT code, of the elements, the host and any competing phases, each relaxed within its symmetry and searched for lower magnetic states in small cells. Those phases were picked from lists of known and predicted crystals by earlier calculations and learned potentials' estimates, so one may have been missed. Unmeasured cells that seem to be only the host with a little of the guest weren't counted.", "The formation energy depends only on the difference between the two chemical potentials, and other pairs may give the same."], "on HSE06": ["Our DFT code then relaxed the perfect cell and six of the defect's structures in HSE06, on the same lattice. The perfect cell's atoms moved by up to 0.01 Å, which gained 0.01 eV, and the defect's structures were given the same moves beforehand. The valence-band top and the gap of 5.35 eV are HSE06's by our DFT code for the crystal's own cell, whose atoms were relaxed likewise, but on a k-mesh and with its symmetry kept. That hardly changed the gap.", "At each structure's end our DFT code searched for a lower electronic state, with the net spin free. The atoms were held in that search, so it can miss a state that is lower only once they have moved. At a charge of +2 the state that counts is that search's, with opposed moments and no net spin, and lies 0.66 eV below the state with no net spin from which the search began, which is part of its gain on relaxing.", "With r²SCAN, VASP also relaxed the states that are stable or nearly so in a larger supercell, of 128 atoms whose images lie 11.9 Å apart, and corrected them likewise. That changed their energies by 0.00 eV at +1, +0.01 eV at 0 and +0.09 eV at −1. HSE06 wasn't run in that cell, and its energies at those charges are given the same changes. Any other charge takes the change of the nearest one that was repeated without a trapped carrier. Where its own hole is spread and not trapped, that state takes the change of the one without it.", "As the Fermi level rises through the gap, the defect's charge goes from +1 to 0. (+1/0) lies 0.49 eV above the valence-band top and 4.85 eV below the conduction-band bottom. No negative state was found to be stable in the gap (though the crossing (0/−1) lies only 0.20 eV inside the conduction band).", "Counting from the valence-band top, the study from r²SCAN's energies, in the same gap, has (+1/0) at 0.81 eV. That study's energy at a charge of +1 isn't plain r²SCAN's, whose self-interaction tends to spread a carrier. The trapped hole's energy is taken from its orbital, as calculated in the same structure without that carrier.", "At a charge of 0, it has 4 N at 2.14 to 2.19 Å, where Sc had 4 N at 2.02 to 2.06 Å. At a charge of +1, with one unpaired electron and 58% of the atoms' spin on one N, it has 4 N at 2.13 to 2.19 Å, where Sc had 4 N at 2.02 to 2.06 Å.", "The defect's own relaxation in HSE06 gained 0.69 eV at +2, 0.04 eV at +1, 0.00 eV at 0, 0.01 eV at −1 and 0.01 eV at −2. With self-interaction taken out, the study in r²SCAN traps a hole 0.81 eV from the valence-band top, at a charge of +1. Methods can differ by half an eV or more on such a carrier, even on one structure.", "At a charge of +1 the defect can capture an electron from the conduction-band bottom, which frees 4.85 eV. The atoms then move, by 1.7 amu^½ Å in mass-weighted distance, and give 0.77 eV to phonons, so the emission peaks at 4.08 eV. Of that relaxation, 0.21 eV is the correction for the cell's size, mostly for the ions' polarisation beyond it. The motion and its forces are only those within the cell. By the forces that set off that motion, the phonons' mean energy is 71 meV, and so the Huang–Rhys factor is 11. That makes the band 0.55 eV wide at half its height in the cold, and 0.59 eV at 300 K. The two states' parabolas cross 5.4 eV up, which is the classical barrier to capture without light. Any error in HSE06's gap passes into these energies. Stiff modes rule the phonons' mean energy, so the Huang–Rhys factor is a lower bound. This hybrid's light, as it's calculated here, wasn't checked against measurement.", "HSE06 often makes so wide a gap too narrow, by a few tenths of an eV or, in the widest, by over 2 eV, so levels may lie further from one edge or both than is given, and one just inside the true gap may be missed.", "The search can miss holes that are trapped on separate anions, and the hybrid was given a further start for them only where its notes say so, on one choice of atoms. So a state with several holes may lie lower than any here, by some tenths of an eV or more, which would move or add levels on the valence band's side."], "on DD-RSH-CAM": ["Our DFT code then relaxed the perfect cell and six of the defect's structures in DD-RSH-CAM, on the same lattice. The perfect cell's atoms moved by up to 0.01 Å, which gained 0.01 eV, and the defect's structures were given the same moves beforehand. The valence-band top and the gap of 6.00 eV are DD-RSH-CAM's by our DFT code for the crystal's own cell, whose atoms were relaxed likewise, but on a k-mesh and with its symmetry kept. That hardly changed the gap. DD-RSH-CAM's share of exact exchange falls from 100% at short range to 22% at long range, which is the inverse of the crystal's electronic permittivity, and is half way between at 0.3 Å.", "At each structure's end our DFT code searched for a lower electronic state, with the net spin free. The atoms were held in that search, so it can miss a state that is lower only once they have moved. At a charge of +2 the state that counts is that search's, with opposed moments and no net spin, and lies 1.14 eV below the state with no net spin from which the search began, which is part of its gain on relaxing.", "With r²SCAN, VASP also relaxed the states that are stable or nearly so in a larger supercell, of 128 atoms whose images lie 11.9 Å apart, and corrected them likewise. That changed their energies by 0.00 eV at +1, +0.01 eV at 0 and +0.09 eV at −1. DD-RSH-CAM wasn't run in that cell, and its energies at those charges are given the same changes. Any other charge takes the change of the nearest one that was repeated without a trapped carrier. Where its own hole is spread and not trapped, that state takes the change of the one without it.", "As the Fermi level rises through the gap, the defect's charge goes from +2 to +1, then 0. (+2/+1) lies 0.33 eV above the valence-band top and 5.68 eV below the conduction-band bottom. (+1/0) lies 1.05 eV above the valence-band top and 4.95 eV below the conduction-band bottom. No negative state was found to be stable in the gap (though the crossing (0/−1) lies only 0.12 eV inside the conduction band).", "Counting from the valence-band top, the study from r²SCAN's energies, in HSE06's gap of 5.3 eV, has (+1/0) at 0.81 eV. That puts (+1/0) 4.54 eV below HSE06's conduction-band bottom. That study's energy at a charge of +1 isn't plain r²SCAN's, whose self-interaction tends to spread a carrier. The trapped hole's energy is taken from its orbital, as calculated in the same structure without that carrier.", "At a charge of 0, it has 4 N at 2.14 to 2.19 Å, where Sc had 4 N at 2.02 to 2.06 Å. At a charge of +1, with one unpaired electron and 65% of the atoms' spin on one N, it has 4 N at 2.13 to 2.19 Å, where Sc had 4 N at 2.02 to 2.06 Å. At a charge of +2, it has 4 N at 2.10 to 2.19 Å, where Sc had 4 N at 2.02 to 2.06 Å.", "The defect's own relaxation in DD-RSH-CAM gained 1.21 eV at +2, 0.07 eV at +1, 0.00 eV at 0, 0.01 eV at −1 and 0.02 eV at −2. With self-interaction taken out, the study in r²SCAN traps a hole 0.81 eV from the valence-band top, at a charge of +1. Methods can differ by half an eV or more on such a carrier, even on one structure.", "At a charge of +1 the defect can capture an electron from the conduction-band bottom, which frees 4.95 eV. The atoms then move, by 1.8 amu^½ Å in mass-weighted distance, and give 0.86 eV to phonons, so the emission peaks at 4.09 eV. Of that relaxation, 0.22 eV is the correction for the cell's size, mostly for the ions' polarisation beyond it. The motion and its forces are only those within the cell. By the forces that set off that motion, the phonons' mean energy is 71 meV, and so the Huang–Rhys factor is 12. That makes the band 0.58 eV wide at half its height in the cold, and 0.62 eV at 300 K. The two states' parabolas cross 4.9 eV up, which is the classical barrier to capture without light. Any error in DD-RSH-CAM's gap passes into these energies. Stiff modes rule the phonons' mean energy, so the Huang–Rhys factor is a lower bound. This hybrid's light, as it's calculated here, wasn't checked against measurement.", "The search can miss holes that are trapped on separate anions, and the hybrid was given a further start for them only where its notes say so, on one choice of atoms. So a state with several holes may lie lower than any here, by some tenths of an eV or more, which would move or add levels on the valence band's side.", "This Y has no valence electron left to give once the defect's charge is 0, so at +2 the further holes are on the host's atoms."]}, "run_times": ["HSE06 single point, with a search for lower states, in our DFT code, 2 runs (64 atoms): 57 to 113 s each on 8 vCPUs (AMD EPYC).", "HSE06 relaxation, with a search for lower states, in our DFT code, 7 runs (64 atoms): 65 to 514 s each on 8 vCPUs (AMD EPYC, Intel Xeon).", "HSE06 band edges of the host in our DFT code (16 atoms): 15 s on 16 vCPUs (AMD EPYC).", "HSE06 relaxation of the host's own cell in our DFT code (16 atoms): 73 s on 8 vCPUs (Intel Xeon).", "HSE06 band edges of the host in our DFT code (16 atoms): 43 s on 8 vCPUs (AMD EPYC).", "DD-RSH-CAM single point, with a search for lower states, in our DFT code, 2 runs (64 atoms): 98 to 198 s each on 8 vCPUs (AMD EPYC, Intel Xeon).", "DD-RSH-CAM relaxation, with a search for lower states, in our DFT code, 7 runs (64 atoms): 95 to 951 s each on 8 vCPUs (AMD EPYC, Intel Xeon).", "DD-RSH-CAM band edges of the host in our DFT code (16 atoms): 23 s on 16 vCPUs (AMD EPYC).", "DD-RSH-CAM relaxation of the host's own cell in our DFT code (16 atoms): 127 s on 8 vCPUs (Intel Xeon).", "DD-RSH-CAM band edges of the host in our DFT code (16 atoms): 192 s on 8 vCPUs (Intel Xeon).", "HSE06 single point of a reference in our DFT code, 2 runs (2 atoms): 32 to 66 s each on 8 vCPUs (AMD EPYC, Intel Xeon).", "r²SCAN single point, with a search for lower states, in our DFT code, 3 runs (64 atoms): 20 to 44 s each on 8 vCPUs (AMD EPYC, Intel Xeon).", "r²SCAN single point of a reference in our DFT code, 2 runs (2 atoms): 8 to 10 s each on 8 vCPUs (AMD EPYC, Intel Xeon)."]}